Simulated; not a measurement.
{"formula": "Sc6CAs2", "space_group": "P2_1/c", "property": "plasma frequency and Fermi velocity", "method": {"name": "r²SCAN", "program": "The DFT code and BoltzTraP2 26.3.1", "known_error": "In our tests on 28 metals, its plasma frequencies missed the measured ones by 13% in the median and were mostly too high, most of all in the magnets Fe and FeSn, at 1.7 and 2.6 times the measured."}, "notes": ["BoltzTraP2 interpolated the bands from 1239 irreducible k-points. The sums over the Fermi surface are at 300 K, without spin–orbit coupling. The plasma frequency is Drude's, unscreened. All electrons are taken to have one mean free path λ, which isn't calculated. Correlations that make electrons heavier are left out.", "These are the figures of the magnetic order that is given, and can change much with that order."], "caution": "The crystal's structure or ground state is in some doubt; see the notes after the results.", "structure": {"cell": {"a": 5.846, "b": 6.967, "c": 10.244, "beta": 122.6}, "sites": [["Sc", "4e", 0.1247, 0.03, 0.2491], ["Sc", "4e", 0.1948, 0.7008, 0.0515], ["Sc", "4e", 0.3748, 0.1682, 0.0501], ["C", "2a", 0, 0, 0], ["As", "4e", 0.3169, 0.1141, 0.7502]], "relaxed_in": "r²SCAN", "starting_structure": "a calculated one from the Alexandria database"}, "values": {"plasma_frequency_eV": 1.36, "rms_fermi_velocity_1e5_m_per_s": 1.59, "resistivity_times_mean_free_path_1e-16_ohm_m2": 47.1, "lowest_plasma_frequency_eV": 1.23, "highest_plasma_frequency_eV": 1.42, "resistivity_times_mean_free_path_along_best_axis_1e-16_ohm_m2": 40.6, "resistivity_times_mean_free_path_along_worst_axis_1e-16_ohm_m2": 57.2, "spin_polarisation_of_current_percent": 26}, "ground_state": {"method": "r²SCAN", "program": "dft", "energy_above_hull_meV_per_atom": 1, "magnetic_order": "ferromagnetic"}, "notes_on_the_results": {"notes": ["The plasma frequency is 1.42 eV along b, 1.41 at 17° from a and 1.23 at 17° from the normal to the ab plane, with a root mean square of 1.36.", "The resistivity times λ is 40.6 × 10⁻¹⁶ Ω m² at 14° from a, 46.4 along b and 57.2 at 14° from the normal to the ab plane, with a harmonic mean of 47.1.", "The mean plasma frequency is 1.08 eV for the majority spin and 0.82 eV for the minority spin, which add in squares. In these sums the two spins have 0.31 and 0.24 states per eV and atom, with root-mean-square velocities of 1.69 and 1.46 × 10⁵ m/s. With one relaxation time, the current's spin polarisation is 26%, in favour of the majority spin.", "The remaining notes are on the crystal's structure and ground state.", "DFT often gives a metal weak moments that the real one lacks, so this one's may not be real."]}, "run_times": {"this_property": ["r²SCAN single point with band energies, 8 runs (18 atoms, 240 k-points, spin-polarised): from 89 s (bands at 73 k-points) to 2.5 min (bands at 620 k-points) on 16 vCPUs (AMD EPYC), summing to 16 min.", "BoltzTraP2, band interpolation and Boltzmann transport, 4 runs (18 atoms, 18 bands): from 4 s (73 irreducible k-points) to 10 s (1,239 irreducible k-points) on 4 vCPUs (Intel Xeon), summing to 23 s.", "Together these used 4.4 vCPU-hours."]}}